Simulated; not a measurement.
{"title": "Ca dissolved in NiAl", "series": ["Ca in intermetallic compounds, on a host atom's site", "Guests in NiAl, on the Al site", "Guests in NiAl, on the Ni site"], "method": "Plane-wave PAW DFT in our DFT code, in a neutral periodic cell of the ideal crystal, of fixed size, at 0 K, with no zero-point energy or spin–orbit coupling. The learned potential PET-OMat-S 1.0 proposed starting structures, and gives none of the values. r²SCAN relaxed them with quicker settings: a 2×2×2 k-mesh, a smearing of 0.2 eV, coarser grids, larger cores for a host's late metals, and plane waves that fade out around 390 eV. r²SCAN's energies are single points at those structures, on a 6×6×6 mesh (interpolated from a coarser one) with that cutoff at 510 eV and a search for lower electronic and magnetic states, and are extrapolated from a smearing of 0.1 eV to none. PBEsol, RPBE and optB86b-vdW gave single points on the coarse mesh, with spin only where r²SCAN has moments and with those structures stretched to each one's own lattice, and take r²SCAN's correction for the mesh.", "definitions": "A solution energy is that of putting one guest atom in the crystal, and is positive where that costs energy. The guest comes from face-centred cubic Ca. A removed host atom goes to a reservoir at either of two limits. Each is where the host meets that pure element (face-centred cubic Ni; face-centred cubic Al) or, if that comes first, where the other element's vacancies cost nothing. Each method has its own limits, which are named as in r²SCAN. These are outer bounds, which ignore antisites, the host's other compounds and any that the guest would form. A relaxation volume is by how much the defect would swell a free crystal, from the cell's pressure. The strain energy is roughly what that swelling would take off the solution energy, and hasn't been taken off. A route's highest saddle includes the making of any vacancy, and so is its activation energy in equilibrium, along its easiest direction. Routes and sites that aren't listed aren't compared, and may be lower.", "known_errors": "These solution energies haven't been checked against measurements. In compounds, activation energies were on average 51% off the measured ones, and 9 of 10 were too high. That misses our mark for the values. In tests, a final mesh 1.6 times as dense moved 9 solution energies by 0.03 eV on average (0.9% of their size, and 0.06 eV at most). Cells of twice the size moved 15 solution energies by 0.05 eV on average (1.4% of their size, and 0.19 eV at most). VASP in our DFT code's place moved 9 solution energies by 0.01 eV on average (0.3% of their size, and 0.03 eV at most).", "doubts": ["Some of these results are doubtful; see the notes after them."], "host": {"name": "NiAl", "structure": "CsCl type", "space_group": "Pm-3m (221)", "r²SCAN lattice constants, Å": [2.864, 2.864, 2.864], "r²SCAN bulk modulus, GPa": 176, "supercell": "108 sites, at least 12.15 Å from their images", "formation energy, eV per atom": {"r²SCAN": -0.67, "PBEsol": -0.67, "RPBE": -0.64, "optB86b-vdW": -0.66}, "r²SCAN mean Bader charges, e": {"Ni": -1.94, "Al": 1.94}, "r²SCAN chemical potentials, in eV from the pure elements'": {"Ni-rich": {"Ni": 0.0, "Al": -1.35}, "Al-rich (where Ni vacancies cost nothing)": {"Ni": -1.06, "Al": -0.29}}}, "sites": {"on the Ni site": {"solution energy, eV": {"against pure Ni": {"r²SCAN": 4.23, "PBEsol": 3.92, "RPBE": 3.87, "optB86b-vdW": 3.74}, "Ni-rich": {"r²SCAN": 4.23, "PBEsol": 3.92, "RPBE": 3.87, "optB86b-vdW": 3.74}, "Al-rich (where Ni vacancies cost nothing)": {"r²SCAN": 3.18, "PBEsol": 2.8, "RPBE": 2.83, "optB86b-vdW": 2.67}}, "agreement": "r²SCAN, PBEsol, RPBE and optB86b-vdW put its value against pure Ni from 3.74 to 4.23 eV, a spread of 12% of r²SCAN's value.", "in r²SCAN": {"guest's nearest atoms' distances, Å": {"Al": [2.69, 2.69, 2.69, 2.69, 2.69, 2.69, 2.69, 2.69], "Ni": [2.86, 2.86, 2.86, 2.86, 2.87, 2.87]}, "guest's Bader charge, e": 1.01, "guest's Bader volume, Å³": 10.8, "guest's moment, μB": 0.0, "relaxation volume, Å³": 18.1, "those distances in the perfect crystal, Å": {"Al": [2.48, 2.48, 2.48, 2.48, 2.48, 2.48, 2.48, 2.48], "Ni": [2.86, 2.86, 2.86, 2.86, 2.86, 2.86]}, "guest's distance from the site, Å": 0.0, "largest move of a host atom, Å": 0.21, "strain energy of the fixed cell, eV": 0.14, "atoms around the guest (x y z from it, Å)": "Al -1.56 -1.55 -1.55; Al -1.56 -1.56 1.55; Al 1.56 -1.55 1.55; Al 1.56 -1.55 -1.55; Al 1.56 1.56 1.55; Al -1.55 1.56 -1.55; Al -1.56 1.56 1.55; Al 1.56 1.56 -1.55; Ni -2.86 0.00 0.00; Ni 2.86 0.00 0.00; Ni 0.00 -2.86 0.00; Ni 0.00 0.00 -2.86; Ni 0.00 2.86 0.00; Ni 0.00 0.00 2.87"}}, "on the Al site": {"solution energy, eV": {"against pure Al": {"r²SCAN": 2.95, "PBEsol": 2.66, "RPBE": 2.66, "optB86b-vdW": 2.42}, "Ni-rich": {"r²SCAN": 1.61, "PBEsol": 1.31, "RPBE": 1.38, "optB86b-vdW": 1.11}, "Al-rich (where Ni vacancies cost nothing)": {"r²SCAN": 2.66, "PBEsol": 2.43, "RPBE": 2.42, "optB86b-vdW": 2.17}}, "agreement": "r²SCAN, PBEsol, RPBE and optB86b-vdW put its value against pure Al from 2.42 to 2.95 eV, a spread of 18% of r²SCAN's value.", "in r²SCAN": {"guest's nearest atoms' distances, Å": {"Ni": [2.62, 2.62, 2.62, 2.62, 2.62, 2.62, 2.62, 2.62], "Al": [2.92, 2.92, 2.92, 2.92, 2.92, 2.92]}, "guest's Bader charge, e": 1.14, "guest's Bader volume, Å³": 10.3, "guest's moment, μB": 0.0, "relaxation volume, Å³": 12.2, "those distances in the perfect crystal, Å": {"Ni": [2.48, 2.48, 2.48, 2.48, 2.48, 2.48, 2.48, 2.48], "Al": [2.86, 2.86, 2.86, 2.86, 2.86, 2.86]}, "guest's distance from the site, Å": 0.0, "largest move of a host atom, Å": 0.14, "strain energy of the fixed cell, eV": 0.06, "atoms around the guest (x y z from it, Å)": "Ni -1.51 1.51 1.51; Ni -1.51 1.51 -1.51; Ni -1.51 -1.51 1.51; Ni 1.51 1.52 -1.51; Ni 1.51 -1.51 -1.51; Ni 1.51 -1.52 1.51; Ni -1.52 -1.51 -1.51; Ni 1.51 1.52 1.51; Al 0.00 0.00 2.92; Al 0.00 0.00 -2.92; Al 2.92 0.00 0.00; Al -2.92 0.00 0.00; Al 0.00 -2.92 0.00; Al 0.00 2.92 0.00"}}}, "compared": {"Ni-rich": {"lowest of these sites": {"r²SCAN": "Al site", "PBEsol": "Al site", "RPBE": "Al site", "optB86b-vdW": "Al site"}, "each route's highest saddle over the guest on its lowest site, eV": {"by Ni vacancies": {"r²SCAN": 6.31, "PBEsol": 6.25, "RPBE": 5.78, "optB86b-vdW": 6.05}, "by Al vacancies": {"r²SCAN": 2.7, "PBEsol": 2.57, "RPBE": 2.23, "optB86b-vdW": 2.32}}, "lowest of these routes": {"r²SCAN": "by Al vacancies", "PBEsol": "by Al vacancies", "RPBE": "by Al vacancies", "optB86b-vdW": "by Al vacancies"}}, "Al-rich (where Ni vacancies cost nothing)": {"lowest of these sites": {"r²SCAN": "Al site", "PBEsol": "Al site", "RPBE": "Al site", "optB86b-vdW": "Al site"}, "each route's highest saddle over the guest on its lowest site, eV": {"by Ni vacancies": {"r²SCAN": 3.14, "PBEsol": 2.9, "RPBE": 2.65, "optB86b-vdW": 2.86}, "by Al vacancies": {"r²SCAN": 3.75, "PBEsol": 3.69, "RPBE": 3.27, "optB86b-vdW": 3.38}}, "lowest of these routes": {"r²SCAN": "by Ni vacancies", "PBEsol": "by Ni vacancies", "RPBE": "by Ni vacancies", "optB86b-vdW": "by Ni vacancies"}}}, "notes_on_the_results": {"doubts": ["In r²SCAN the guest and a vacancy on the Ni sites still attract by 0.21 eV when 4.96 Å apart. If that comes from the cell's size, that site's solution, binding and activation energies are off by up to as much.", "The route by Ni vacancies has doubts, which its own record lists."]}, "run_times": ["r²SCAN relaxation of the perfect supercell, in our DFT code (108 atoms): 32 s on 16 vCPUs (AMD EPYC).", "r²SCAN single points at the full cutoff, on the fine mesh with a search for lower electronic states, and on the coarse mesh, in our DFT code (108 atoms): 1,017 s on 16 vCPUs (AMD EPYC).", "single points in PBEsol, RPBE, optB86b-vdW, in our DFT code (108 atoms): 93 s on 8 vCPUs (AMD EPYC).", "relaxations of a reference crystal or molecule in each functional, in our DFT code, 8 runs (1 to 4 atoms): 6 to 23 s each on 8 vCPUs (AMD EPYC, Intel Xeon).", "a search for single sites' forms with the learned potential PET-OMat-S 1.0, which only proposes structures, 2 runs (108 atoms): 46 to 49 s each on 4 vCPUs (AMD EPYC).", "r²SCAN relaxations of one site, in our DFT code, 2 runs (108 atoms): 35 to 50 s each on 8 vCPUs (AMD EPYC 9755).", "r²SCAN single points at the full cutoff, on the fine mesh with a search for lower electronic states, and on the coarse mesh, in our DFT code, 2 runs (108 atoms): 49 to 52 s each on one H100.", "single points in PBEsol, RPBE, optB86b-vdW, in our DFT code, 2 runs (108 atoms): 14 to 15 s each on one H100."]}